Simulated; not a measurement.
{"formula": "RbK4Br5", "space_group": "Immm", "property": "refractive index and optical absorption", "method": {"name": "r²SCAN+rVV10 by independent particles, moved to HSE06's gap, without excitons, local fields, phonons or spin–orbit coupling", "program": "dft", "known_error": "In our tests on 54 crystals with direct gaps over 1.2 eV, it missed the refractive index measured below the gap by 3% on average, while Abbe numbers were about a quarter too high, and absorption near the edge was often only half the measured."}, "notes": ["The onsets rest on HSE06's gap, which is too narrow in such halides, and leave out excitons, which lower a real edge and so take back part of that error. In our tests on five, that gap lay from 1.5 eV under the measured edge of absorption to 0.3 above it.", "The remaining notes are on the crystal's structure and ground state.", "The gap of a halide in r²SCAN+rVV10 is typically 25 to 35% too narrow, by our tests."], "caution": "Some of these results are doubtful; see the notes after them.", "values": {"refractive_index_at_long_wavelengths": 1.61, "electronic_permittivity": 2.59, "refractive_index_at_589_nm": 1.63, "birefringence_at_long_wavelengths": 0.001, "birefringence_at_589_nm": 0.001, "abbe_number": 39, "onset_of_direct_absorption_at_1_per_μm_eV": 5.65, "onset_above_band_gap_eV": 0.01, "onset_of_direct_absorption_at_10_per_μm_eV": 6.4, "direct_absorption_at_589_nm_per_μm": 0, "efficiency_of_an_ideal_solar_cell_0.5_μm_thick_by_direct_absorption_percent": 0.0}, "structure": {"cell": {"a": 4.663, "b": 6.614, "c": 23.363}, "sites": [["Rb", "2a", 0, 0, 0], ["K", "4i", 0, 0, 0.2025], ["K", "4i", 0, 0, 0.3993], ["Br", "2d", 0.5, 0, 0.5], ["Br", "4j", 0.5, 0, 0.1052], ["Br", "4j", 0.5, 0, 0.301]], "relaxed_in": "r²SCAN+rVV10", "starting_structure": "a calculated one from the Alexandria database"}, "ground_state": {"method": "r²SCAN+rVV10", "program": "dft", "energy_above_hull_meV_per_atom": 4, "magnetic_order": "none"}, "notes_on_the_results": {"notes": ["Every transition is moved up by 0.64 eV, which makes the least direct gap 5.63 eV, as in HSE06. That is also its band gap.", "The transition across r²SCAN+rVV10's least direct gap, at Γ, is allowed: its Kane energy 2|p|²/m is 7.44 eV, as a mean over polarisations (7.2 along a, 7.5 along b and 7.6 along c). That is summed over the 3 transitions within about 0.03 eV of the lowest.", "The polarisations' onsets lie close together: their spread, from where one reaches 1 per μm to where all do, is 0.01 eV.", "Up to 13 eV, the mean ε₂, smoothed by 0.1 eV, has peaks of 4.6 at 8.2 eV and 4.8 at 10.6 eV.", "Spin–orbit coupling, which is left out, narrows the least direct gap by 0.17 eV, and may move the onsets by as much."]}, "run_times": {"this_property": ["HSE06 single point with band energies (10 atoms, 15 k-points, bands at 5 k-points): 20 s on 16 vCPUs (Intel Xeon).", "r²SCAN+rVV10 single point with independent-particle optics (10 atoms, 48 k-points, 24-point k-mesh for the optics, 102 bands, k·p interpolation between the k-points): 1.7 min on 4 vCPUs (Intel Xeon).", "r²SCAN+rVV10 single point with independent-particle optics (10 atoms, 48 k-points, 1 k-point for the optics, 33 empty bands): 45 s on 4 vCPUs (Intel Xeon).", "Together these used 15 vCPU-minutes."]}}